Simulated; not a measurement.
{"formula": "Ce3Si2S8I", "space_group": "C2/c", "property": "magnetic ground state among collinear orders", "method": {"name": "r²SCAN", "program": "dft", "known_error": "On compounds of Ce, Yb and the actinides in our tests, it told rightly whether a magnet has a net moment or is an antiferromagnet in 29 of 41, and gave moments to 30 of 43 that have no magnetic order."}, "notes": ["The moments are spins alone, and a site's is that within a sphere whose radius is about 0.4 of its atom's shortest bond.", "A label such as Ce1 counts that element's sites, in the structure's order.", "The values with spin–orbit coupling rest on a further run, with no atom moved and the spins started along c. All the others leave it out. A small change in Ce's spin doesn't show that the coupling matters little.", "r²SCAN leaves the 4f electron of trivalent Ce at the Fermi level, which can make an insulator a metal. A partly filled 4f shell has several states in r²SCAN, and a calculation can end in one that is up to 0.1 eV per atom above the lowest.", "The moment on Ce is the spin alone, without the orbital moment, which opposes the spin and is usually larger."], "caution": "Some of these results are doubtful; see the notes after them.", "structure": {"cell": {"a": 16.064, "b": 7.899, "c": 10.93, "beta": 97.71}, "sites": [["Ce", "4e", 0, 0.0963, 0.25], ["Ce", "8f", 0.1985, 0.3765, 0.6817], ["Si", "8f", 0.16, 0.0363, 0.0302], ["S", "8f", 0.0691, 0.1528, 0.5448], ["S", "8f", 0.1451, 0.2437, 0.1463], ["S", "8f", 0.1501, 0.098, 0.8407], ["S", "8f", 0.2187, 0.4313, 0.4146], ["I", "4e", 0, 0.5137, 0.25]], "relaxed_in": "r²SCAN", "starting_structure": "a measured one from the Crystallography Open Database"}, "values": {"magnetic_order": "ferrimagnetic", "kind_of_order_is_decided_in_this_method": true, "net_moment_μB_per_formula_unit": 2.0, "magnetisation_T": 0.068, "site_moments_μB": {"Ce1": 1.0, "Ce2": [0.99, -0.99]}, "with_spin_orbit": {"sizes_of_spin_moments_μB": {"Ce": 0.98}, "net_spin_moment_μB_per_formula_unit": 1.98}, "without_it_on_the_same_k_points": {"sizes_of_spin_moments_μB": {"Ce": 1.0}, "net_spin_moment_μB_per_formula_unit": 2.0}}, "ground_state": {"method": "r²SCAN", "program": "dft", "energy_above_hull_meV_per_atom": 0}, "notes_on_the_results": {"notes": ["By their coarse meshes of k-points, the list's energies can be several meV off.", "Spins are opposed in half of the Ce2–Ce2 pairs at 4.46 Å and in 1/4 of the Ce1–Ce2 pairs at 4.80 Å. The pairs that S or I bridges at over 140° are Ce–S–Ce at 5.80 Å (154°), half opposed; and Ce–I–Ce at 6.74 Å (151°), half opposed.", "This is the lowest state found from 20 collinear starts. The list's distances and energies, per Ce, are from rougher runs with fewer k-points, on the structure relaxed from parallel spins. With the full k-points, and relaxed only where that promised a gain, this state lies 4.4 meV per Ce below parallel spins. Relaxing this order promised next to no gain, so its structure is the one to which the parallel start relaxed. The order that is lowest in the list ends 4.7 meV per Ce above this one. The list leaves out further states, from −4.9 up.", "Beside the open 4f shell of trivalent Ce, the gap in r²SCAN usually opens at the 4f levels, and one of this size was typically a third of HSE06's in our tests."]}}